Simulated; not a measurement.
{"material": "amorphous Ta₀.₇La₀.₃O₂.₂ on monolayer WSe₂", "family": "amorphous insulators on monolayer channels", "design": {"channel": "WSe2", "host": "Ta", "guest": "La", "share": 0.3, "nitrogen": 0}, "what": "one periodic stack of amorphous Ta₀.₇La₀.₃O₂.₂ and monolayer WSe₂, with two interfaces", "formula": "La11Ta25W12H8O83Se24", "method": "A stack is periodic, with one perfect trigonal prismatic sheet of 12 formula units between the two faces of a film of the insulator. The film was melted and quenched alone by the learned potential PET-MAD, with every mass set to 25 u, and four hydrogens on each face, which extra anions balance (two H₂O in an oxide). Restraints kept it within 21 Å, the anions apart, and each hydrogen on an anion near its face. That potential, with D3's dispersion, laid the sheet on the film and set the stack's height. Then r²SCAN+rVV10 relaxed its atoms for up to about eight steps at Γ, and r²SCAN at one other k-point lined up the sheet and the film's middle by the potentials at their atoms. The insulator's edges are medians over 6 cells of the glass alone, which PET-MAD quenched and r²SCAN relaxed. They are from PBE0 with 1/ε∞ of exact exchange, in one snapshot of PET-MAD's zero-point and 300 K vibrations. The sheet is cut from the 2H crystal, as r²SCAN+rVV10 relaxes that. Its edges are the free sheet's in HSE06, each moved as spin–orbit coupling moves r²SCAN's. The code is our DFT code, but for the crystal, the spin–orbit shifts and the glass's ε∞, which are VASP's.", "check_against_measurements": {"summary": "This method failed its check, against 20 barriers for holes by photoemission on MoS₂ and WS₂ of one or more layers. A change of insulator was 1.31 eV off (root mean square), where 0.5 was allowed and predicting no change gives 1.28. The values were 1.0 eV off, and the worst, one each of TiO₂ and ZnO, 2.5 eV. Three changes of channel on silica were 0.95 eV off, against 0.57. Six conduction edges by internal photoemission were from 0.4 eV too low to 1.4 eV too high. These figures are from before hydrogen was tethered to the anions in the melt. The channel's gap, which the barrier for electrons subtracts, is unchecked, as are the density, the permittivity and the bonds.", "properties": {}}, "caveats": ["The barriers rest on the dipoles of the film's faces, which the potential and the assumed amount of hydrogen set, and the standard errors leave that out. The potential feels no long-range field, and nothing keeps a film unpolarised. So a stack's barriers are for the film's middle, between faces whose own can differ by 2 eV. An insulator that is grown on a sheet may meet it quite differently, and its screening of the sheet's gap isn't included.", "A stack has a gap if r²SCAN gives it over 0.3 eV at its one k-point. The others are averaged in, and the mean is unsound if they are the majority.", "By our own rule, a cell is partly crystallised if its cations' strongest Bragg peak is over half a perfect crystal's. Glassy ones have 0.15 to 0.4 of it, and some lie between.", "The hybrid's gaps of these glasses can miss those of real films by about 2 eV either way. Silica's is 9.9 eV against a measured 8.9 (Afanas'ev and Stesmans, 2000).", "The quick quench leaves defects in some films, such as molecules of water, or silicon with under four anions."], "this_stack": {"electron_barrier_ev": 1.293, "hole_barrier_ev": 2.672, "r2scan_gap_at_one_k_point_ev": 2.294}, "mean_of_all_stacks": {"electron_barrier_ev": 1.087, "hole_barrier_ev": 2.877, "percent_with_a_gap": 100.0}, "partly_crystallised": false, "strongest_bragg_peak_of_the_cations": 0.235, "closest_pair_across_without_hydrogen": {"atoms": "Se–O", "angstrom": 3.19}, "hydrogens_on_no_anion": 0, "oxygens_with_two_or_more_hydrogens": 2, "quench_ps": 14.7, "structure_from_learned_potential": {"lattice_angstrom": [[11.424, 0.0, 0.0], [-5.712, 9.894, 0.0], [0.0, 0.0, 26.265]], "sites_fractional": [["W", 0.161, 0.6641, 0.0622], ["Se", 0.8275, 0.3303, 0.9984], ["Se", 0.8279, 0.3307, 0.1252], ["W", 0.3279, 0.9976, 0.062], ["Se", 0.9952, 0.665, 0.9989], ["Se", 0.9946, 0.663, 0.126], ["W", 0.1606, 0.1638, 0.0618], ["Se", 0.8286, 0.8316, 0.0018], ["Se", 0.8279, 0.8308, 0.1263], ["W", 0.3272, 0.4973, 0.0619], ["Se", 0.9932, 0.1628, 0.9988], ["Se", 0.9957, 0.1657, 0.1258], ["W", 0.4943, 0.8315, 0.0629], ["Se", 0.1611, 0.4977, 0.9985], ["Se", 0.1608, 0.4969, 0.1253], ["W", 0.4936, 0.3299, 0.0613], ["Se", 0.1602, 0.9964, 0.9987], ["Se", 0.1623, 0.9988, 0.1258], ["W", 0.6603, 0.6641, 0.0628], ["Se", 0.3272, 0.3308, 0.9982], ["Se", 0.3272, 0.3303, 0.1245], ["W", 0.8277, 0.9988, 0.0634], ["Se", 0.4951, 0.6655, 0.9996], ["Se", 0.4932, 0.6632, 0.1257], ["W", 0.6609, 0.1641, 0.0621], ["Se", 0.3284, 0.8306, 0.9989], ["Se", 0.3268, 0.8312, 0.1258], ["W", 0.8291, 0.4976, 0.0618], ["Se", 0.4945, 0.1636, 0.9983], ["Se", 0.494, 0.1649, 0.1251], ["W", 0.996, 0.8306, 0.0631], ["Se", 0.6614, 0.4988, 0.9985], ["Se", 0.6617, 0.4965, 0.1241], ["W", 0.9942, 0.3307, 0.0618], ["Se", 0.6614, 0.9969, 0.9994], ["Se", 0.6605, 0.9986, 0.1263], ["O", 0.0914, 0.8497, 0.8331], ["O", 0.4948, 0.4601, 0.4394], ["O", 0.6607, 0.8323, 0.7779], ["O", 0.5137, 0.8741, 0.622], ["O", 0.8546, 0.3094, 0.47], ["Ta", 0.3079, 0.3764, 0.5908], ["Ta", 0.4942, 0.3158, 0.2834], ["La", 0.6109, 0.3795, 0.4941], ["O", 0.4485, 0.8611, 0.2993], ["O", 0.9593, 0.5696, 0.8068], ["O", 0.4872, 0.2737, 0.3583], ["Ta", 0.7307, 0.3869, 0.636], ["O", 0.3733, 0.5847, 0.2502], ["O", 0.1512, 0.9331, 0.3361], ["O", 0.7065, 0.9816, 0.7015], ["Ta", 0.4998, 0.1593, 0.7074], ["O", 0.1191, 0.8626, 0.4386], ["O", 0.0083, 0.2964, 0.7275], ["La", 0.6078, 0.5749, 0.6947], ["O", 0.8183, 0.9902, 0.6097], ["O", 0.1558, 0.1948, 0.7918], ["O", 0.3057, 0.5521, 0.5693], ["O", 0.6777, 0.6832, 0.3744], ["Ta", 0.9876, 0.1636, 0.5872], ["O", 0.6858, 0.4358, 0.8533], ["O", 0.1225, 0.335, 0.626], ["O", 0.8988, 0.8526, 0.7859], ["O", 0.0245, 0.063, 0.7044], ["O", 0.2797, 0.3875, 0.7158], ["O", 0.4293, 0.4, 0.5396], ["O", 0.6499, 0.7151, 0.618], ["O", 0.4908, 0.4264, 0.2277], ["O", 0.1843, 0.559, 0.7039], ["O", 0.1735, 0.4454, 0.8045], ["Ta", 0.6884, 0.0422, 0.6273], ["Ta", 0.5765, 0.4936, 0.375], ["O", 0.7811, 0.3015, 0.3281], ["O", 0.1257, 0.8567, 0.6141], ["O", 0.2686, 0.095, 0.8749], ["Ta", 0.2021, 0.2033, 0.7255], ["Ta", 0.6944, 0.8482, 0.4051], ["La", 0.3589, 0.6424, 0.3435], ["O", 0.1555, 0.2516, 0.5428], ["Ta", 0.994, 0.2701, 0.8089], ["O", 0.3394, 0.157, 0.733], ["O", 0.1149, 0.4695, 0.5001], ["O", 0.573, 0.144, 0.4757], ["O", 0.0915, 0.5744, 0.6135], ["O", 0.0015, 0.6452, 0.5145], ["Ta", 0.9147, 0.7372, 0.4732], ["O", 0.2928, 0.0641, 0.536], ["O", 0.2486, 0.1497, 0.4175], ["O", 0.3628, 0.0418, 0.6483], ["O", 0.8547, 0.3112, 0.8143], ["O", 0.4702, 0.5514, 0.774], ["O", 0.9166, 0.6566, 0.4071], ["O", 0.4009, 0.0231, 0.3814], ["O", 0.4621, 0.7067, 0.6953], ["O", 0.5476, 0.1974, 0.2649], ["La", 0.6359, 0.628, 0.8401], ["Ta", 0.7308, 0.1364, 0.4924], ["O", 0.6617, 0.0782, 0.5599], ["O", 0.0564, 0.0419, 0.6015], ["O", 0.009, 0.2138, 0.421], ["O", 0.7523, 0.6181, 0.5023], ["Ta", 0.8314, 0.4702, 0.3523], ["Ta", 0.127, 0.6075, 0.5432], ["O", 0.7042, 0.4328, 0.4076], ["O", 0.5019, 0.7403, 0.416], ["La", 0.8794, 0.7989, 0.6034], ["O", 0.7084, 0.9448, 0.3489], ["O", 0.4325, 0.5135, 0.6348], ["Ta", 0.5301, 0.8483, 0.7409], ["Ta", 0.0328, 0.4025, 0.672], ["O", 0.623, 0.2711, 0.7587], ["Ta", 0.0417, 0.3844, 0.4331], ["La", 0.6037, 0.085, 0.3335], ["O", 0.4707, 0.9803, 0.7288], ["O", 0.0919, 0.7818, 0.7259], ["O", 0.0178, 0.2215, 0.8722], ["O", 0.9013, 0.1321, 0.5242], ["Ta", 0.0878, 0.7655, 0.3697], ["Ta", 0.771, 0.4226, 0.7986], ["O", 0.2277, 0.7343, 0.3791], ["O", 0.2843, 0.7639, 0.5277], ["O", 0.2268, 0.4838, 0.4106], ["O", 0.3734, 0.7347, 0.7814], ["Ta", 0.8468, 0.9437, 0.7347], ["O", 0.8928, 0.0805, 0.7908], ["Ta", 0.307, 0.5473, 0.7582], ["O", 0.5614, 0.3368, 0.6697], ["O", 0.9813, 0.8777, 0.5218], ["La", 0.3413, 0.9473, 0.4696], ["O", 0.8132, 0.8003, 0.6926], ["Ta", 0.9851, 0.7374, 0.7827], ["O", 0.7669, 0.5765, 0.7646], ["Ta", 0.3033, 0.1076, 0.3589], ["O", 0.3054, 0.1884, 0.2928], ["O", 0.9778, 0.6318, 0.3187], ["O", 0.8593, 0.8659, 0.4369], ["O", 0.4633, 0.5456, 0.8897], ["O", 0.7728, 0.5651, 0.6365], ["O", 0.8, 0.8272, 0.8837], ["O", 0.8804, 0.2291, 0.6255], ["La", 0.0118, 0.0106, 0.8568], ["Ta", 0.2332, 0.0452, 0.6019], ["La", 0.384, 0.559, 0.48], ["O", 0.6783, 0.4715, 0.312], ["O", 0.4403, 0.4712, 0.3306], ["O", 0.2851, 0.2257, 0.6339], ["La", 0.2394, 0.7878, 0.6685], ["O", 0.5401, 0.7373, 0.5317], ["Ta", 0.4901, 0.7001, 0.5977], ["O", 0.8799, 0.4238, 0.681], ["O", 0.6427, 0.172, 0.6589], ["O", 0.701, 0.9953, 0.4494], ["O", 0.7189, 0.3532, 0.568], ["La", 0.063, 0.0784, 0.4707], ["O", 0.9805, 0.4617, 0.3865], ["H", 0.4064, 0.6519, 0.2236], ["H", 0.3715, 0.8667, 0.2873], ["H", 0.5573, 0.463, 0.2008], ["H", 0.413, 0.5271, 0.2435], ["H", 0.7811, 0.826, 0.9196], ["H", 0.3683, 0.509, 0.8956], ["H", 0.2612, 0.0168, 0.8571], ["H", 0.3323, 0.174, 0.8561]]}, "structure_after_r2scan": {"lattice_angstrom": [[11.424, 0.0, 0.0], [-5.712, 9.894, 0.0], [0.0, 0.0, 26.265]], "sites_fractional": [["W", 0.1488, 0.7323, 0.0613], ["Se", 0.8157, 0.399, 0.9977], ["Se", 0.8151, 0.3988, 0.1251], ["W", 0.3154, 0.066, 0.0608], ["Se", 0.9825, 0.7326, 0.9975], ["Se", 0.9829, 0.732, 0.1253], ["W", 0.1473, 0.2319, 0.0614], ["Se", 0.8151, 0.9014, 0.0], ["Se", 0.8156, 0.8991, 0.1256], ["W", 0.3151, 0.5655, 0.0611], ["Se", 0.9803, 0.232, 0.9982], ["Se", 0.9829, 0.2335, 0.1258], ["W", 0.482, 0.8989, 0.0617], ["Se", 0.1482, 0.5652, 0.9976], ["Se", 0.1492, 0.5659, 0.125], ["W", 0.4811, 0.3982, 0.0603], ["Se", 0.147, 0.0651, 0.9975], ["Se", 0.1494, 0.066, 0.1249], ["W", 0.6479, 0.7323, 0.062], ["Se", 0.3133, 0.3979, 0.9975], ["Se", 0.3149, 0.3984, 0.1243], ["W", 0.8151, 0.0675, 0.0627], ["Se", 0.4825, 0.7326, 0.9978], ["Se", 0.4808, 0.7317, 0.1252], ["W", 0.6481, 0.2326, 0.0613], ["Se", 0.3159, 0.8987, 0.9976], ["Se", 0.315, 0.8996, 0.1249], ["W", 0.8169, 0.566, 0.0613], ["Se", 0.4821, 0.2322, 0.9968], ["Se", 0.4809, 0.2328, 0.1243], ["W", 0.9824, 0.8983, 0.0619], ["Se", 0.6502, 0.5669, 0.9978], ["Se", 0.6496, 0.5654, 0.1242], ["W", 0.982, 0.3989, 0.0616], ["Se", 0.6488, 0.0656, 0.9982], ["Se", 0.6474, 0.0665, 0.1257], ["O", 0.0847, 0.8038, 0.8331], ["O", 0.4941, 0.4472, 0.4405], ["O", 0.6703, 0.8052, 0.777], ["O", 0.5166, 0.8491, 0.6238], ["O", 0.8527, 0.2964, 0.4726], ["Ta", 0.3137, 0.3542, 0.5919], ["Ta", 0.4985, 0.3089, 0.2813], ["La", 0.6131, 0.3628, 0.4946], ["O", 0.4411, 0.8456, 0.2979], ["O", 0.9704, 0.5358, 0.7954], ["O", 0.4861, 0.2697, 0.3566], ["Ta", 0.7346, 0.3614, 0.6365], ["O", 0.3618, 0.574, 0.2502], ["O", 0.1522, 0.9215, 0.3365], ["O", 0.7139, 0.9556, 0.7014], ["Ta", 0.5032, 0.1342, 0.7077], ["O", 0.1172, 0.8554, 0.4394], ["O", 0.0168, 0.2758, 0.7287], ["La", 0.6177, 0.5534, 0.6971], ["O", 0.8233, 0.9675, 0.6087], ["O", 0.1632, 0.1751, 0.7904], ["O", 0.3136, 0.5295, 0.5725], ["O", 0.6764, 0.6717, 0.3759], ["Ta", 0.9916, 0.1401, 0.5883], ["O", 0.707, 0.416, 0.8548], ["O", 0.1267, 0.3105, 0.6275], ["O", 0.9083, 0.8294, 0.7854], ["O", 0.0315, 0.0441, 0.7042], ["O", 0.2911, 0.3693, 0.7156], ["O", 0.432, 0.3753, 0.54], ["O", 0.6601, 0.6971, 0.6222], ["O", 0.4778, 0.4145, 0.2277], ["O", 0.1912, 0.5373, 0.7051], ["O", 0.1812, 0.4222, 0.8062], ["Ta", 0.6935, 0.0185, 0.6286], ["Ta", 0.5722, 0.4814, 0.3756], ["O", 0.7809, 0.2928, 0.328], ["O", 0.1354, 0.8316, 0.6114], ["O", 0.2776, 0.0491, 0.8646], ["Ta", 0.2107, 0.1838, 0.724], ["Ta", 0.6905, 0.8352, 0.4063], ["La", 0.3534, 0.6291, 0.3449], ["O", 0.1608, 0.2261, 0.5445], ["Ta", 0.0056, 0.2441, 0.8108], ["O", 0.3462, 0.1359, 0.7348], ["O", 0.1116, 0.449, 0.5038], ["O", 0.5719, 0.1257, 0.4787], ["O", 0.0952, 0.5543, 0.6138], ["O", 0.0028, 0.6338, 0.5139], ["Ta", 0.9115, 0.7259, 0.4731], ["O", 0.2987, 0.0419, 0.5364], ["O", 0.2463, 0.142, 0.4144], ["O", 0.3683, 0.0202, 0.6497], ["O", 0.8632, 0.2819, 0.8175], ["O", 0.4767, 0.5274, 0.7773], ["O", 0.915, 0.6474, 0.4067], ["O", 0.4081, 0.0198, 0.3802], ["O", 0.4666, 0.6803, 0.6967], ["O", 0.5564, 0.1959, 0.2617], ["La", 0.6493, 0.603, 0.8429], ["Ta", 0.7318, 0.1213, 0.4952], ["O", 0.6637, 0.0559, 0.562], ["O", 0.0622, 0.0173, 0.6032], ["O", 0.0073, 0.2026, 0.4216], ["O", 0.7551, 0.6035, 0.5049], ["Ta", 0.8312, 0.4608, 0.3529], ["Ta", 0.124, 0.5921, 0.5434], ["O", 0.7036, 0.4223, 0.4079], ["O", 0.4987, 0.7288, 0.4181], ["La", 0.8863, 0.7736, 0.6033], ["O", 0.7027, 0.9316, 0.3501], ["O", 0.4466, 0.4893, 0.6349], ["Ta", 0.5381, 0.824, 0.742], ["Ta", 0.0392, 0.3809, 0.6734], ["O", 0.6294, 0.2456, 0.7598], ["Ta", 0.0373, 0.3709, 0.4356], ["La", 0.604, 0.0703, 0.3283], ["O", 0.4789, 0.9578, 0.7296], ["O", 0.102, 0.7665, 0.7235], ["O", 0.0296, 0.1911, 0.8733], ["O", 0.9067, 0.1208, 0.5253], ["Ta", 0.0893, 0.7563, 0.3714], ["Ta", 0.7808, 0.3923, 0.7987], ["O", 0.2318, 0.731, 0.3861], ["O", 0.2876, 0.7378, 0.5243], ["O", 0.2233, 0.4747, 0.4134], ["O", 0.3838, 0.712, 0.7833], ["Ta", 0.8554, 0.9205, 0.7347], ["O", 0.9024, 0.0557, 0.7911], ["Ta", 0.3151, 0.5244, 0.7597], ["O", 0.5667, 0.313, 0.6708], ["O", 0.9811, 0.8649, 0.522], ["La", 0.3427, 0.9244, 0.4675], ["O", 0.8288, 0.778, 0.6931], ["Ta", 0.9871, 0.7057, 0.7786], ["O", 0.773, 0.5535, 0.7669], ["Ta", 0.3047, 0.0976, 0.3574], ["O", 0.3106, 0.1752, 0.2907], ["O", 0.9836, 0.6208, 0.3202], ["O", 0.856, 0.8521, 0.4381], ["O", 0.481, 0.5425, 0.8945], ["O", 0.7791, 0.5405, 0.6376], ["O", 0.8131, 0.802, 0.8863], ["O", 0.8839, 0.2036, 0.6275], ["La", 0.0221, 0.9803, 0.8548], ["Ta", 0.2374, 0.0219, 0.602], ["La", 0.3817, 0.5445, 0.4825], ["O", 0.6775, 0.4638, 0.3119], ["O", 0.4356, 0.467, 0.3331], ["O", 0.2895, 0.2028, 0.6358], ["La", 0.2503, 0.7663, 0.6682], ["O", 0.5493, 0.7136, 0.5345], ["Ta", 0.4983, 0.6755, 0.6004], ["O", 0.8838, 0.3986, 0.6819], ["O", 0.6476, 0.1484, 0.6598], ["O", 0.7022, 0.9802, 0.4523], ["O", 0.7215, 0.3301, 0.5681], ["La", 0.0646, 0.0646, 0.4699], ["O", 0.9757, 0.4496, 0.3895], ["H", 0.4025, 0.6436, 0.2244], ["H", 0.3706, 0.843, 0.2766], ["H", 0.5253, 0.4373, 0.1954], ["H", 0.3983, 0.5134, 0.2443], ["H", 0.7769, 0.8188, 0.9168], ["H", 0.3841, 0.491, 0.8953], ["H", 0.2638, 0.9656, 0.8492], ["H", 0.3451, 0.1228, 0.8447]]}, "definitions": "The barrier for holes is the channel's valence edge less the insulator's, and that for electrons is the insulator's conduction edge less the channel's. By our own rule, the glass's valence edge passes over one filled level for every 20 anions, which in oxides usually puts it 0.2 to 0.7 eV under the highest, and with nitrogen can put it further. Its conduction edge passes over up to as many empty levels that are spread over fewer than ten atoms.", "run_times": ["r²SCAN and HSE06 on the channel in our DFT code, 2 runs (3 to 12 atoms): 24 to 45 s each on 16 vCPUs (AMD EPYC, Intel Xeon).", "melt, quench and vibrations of the glass with PET-MAD, 6 runs (96 atoms): 793 to 2,011 s each on 4 vCPUs (AMD EPYC, Intel Xeon).", "r²SCAN relaxation of the glass in our DFT code, 6 runs (96 atoms): 142 to 574 s each on 16 vCPUs (AMD EPYC, Intel Xeon).", "levels of the glass in our DFT code, once with HSE06 and twice with dielectric-dependent PBE0, 6 runs (96 atoms): 222 to 411 s each on 16 vCPUs (AMD EPYC, Intel Xeon).", "melt and quench of the film with PET-MAD, 16 runs (127 atoms): 1,519 to 6,025 s each on 4 vCPUs (AMD EPYC).", "relaxation of the sheet on the film with PET-MAD and D3, 16 runs (163 atoms): 320 to 909 s each on 4 vCPUs (AMD EPYC).", "r²SCAN+rVV10 relaxation of the stack in our DFT code, 16 runs (163 atoms): 74 to 170 s each on 16 vCPUs (AMD EPYC, Intel Xeon)."]}